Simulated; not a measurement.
{"formula": "RbVBr3", "space_group": "P6_3/mmc", "property": "magnetocrystalline anisotropy and orbital moments", "method": {"name": "r²SCAN with spin–orbit coupling, in the projected form, by second variation, without the spins' canting", "program": "dft", "known_error": "On insulators with first-row d³ or high-spin d⁵ ions in our tests, it missed the measured anisotropy by up to 0.35 meV per magnetic atom. On eight of those in the DFT code, second variation missed by up to 0.13 meV, which was half of that crystal's measured value, and gave the wrong sign for one with a tiny anisotropy. r²SCAN has no unique form for spins that can tilt. On 60 random magnets with small cells, in the DFT code but with older PAW data and coarser k-meshes, the spin–orbit part in its multicollinear form, which we trust less, differed from the projected form's by a median of 21%, and had the other sign for 6."}, "notes": ["These values belong to the calculated collinear order, which may well not be the real one, and another order would have others.", "Spin–orbit coupling is added to the collinear state by second variation. In r²SCAN the spin moments within atomic spheres are V ±2.50 μB. This calculation leaves out the U, so its moments and gap differ from the ground state's. Without spin–orbit coupling, and on a rough k-mesh, the gap is about 2.5 eV.", "The anisotropy is for 0 K, and includes the dipolar energy. We haven't tested the orbital moments against measurements.", "The remaining notes are on the crystal's structure and ground state.", "In our tests on five chlorides and bromides, the gap in r²SCAN with a U was up to 1.5 eV too narrow.", "r²SCAN+U+rVV10 can choose the wrong magnetic order, or give one to a crystal that really has none."], "structure": {"cell": {"a": 7.388, "c": 6.256}, "sites": [["Rb", "2c", "1/3", "2/3", 0.25], ["V", "2a", 0, 0, 0], ["Br", "6h", 0.8343, 0.6686, 0.25]], "relaxed_in": "r²SCAN+U+rVV10 (U = 1 eV on V)", "starting_structure": "a measured one from the Crystallography Open Database"}, "values": {"anisotropy_constant_MJ_per_m3": -0.094, "anisotropy_energy_meV_per_magnetic_atom": -0.086, "easy_plane_at_right_angles_to": "c", "direction_is_clear_of_the_known_error": false, "orbital_moments_μB": {"spins along c": {"V": -0.005}, "spins along b": {"V": -0.003}}}, "ground_state": {"method": "r²SCAN+U+rVV10", "program": "dft", "energy_above_hull_meV_per_atom": 0, "magnetic_order": "antiferromagnetic"}, "notes_on_the_results": {"notes": ["In the calculated order, spins are opposed in all of the V–V pairs at 3.13 Å. The real crystal's pattern can be another.", "The spins come out lying in the plane at right angles to c. Along c they cost 0.086 meV per magnetic atom more, so K = −0.094 MJ/m³. In our tests on insulators semilocal functionals have missed by as much as this K, so which direction is easiest is in some doubt. The order has less symmetry than the crystal, and this is for the domain whose spins are reversed by the shortest step along [110] and kept by that along b.", "In meV per magnetic atom, the energy along b less that along c is made of −0.049 from spin–orbit coupling in second variation and −0.037 from the dipolar fields between the atoms (without a sample's shape). Half the change in each element's spin–orbit energy is Rb +0.000, V −0.006, Br −0.043. That splits what two elements cause together equally between them, and would add up to the first part if second order were exact.", "Orbital moments are means over a site's atoms, projected on orthogonalised (Löwdin) atomic orbitals, in second variation, and positive where parallel to the atom's spin.", "The dipolar part is summed over the spin density of the run without spin–orbit coupling. It leaves out each atom's field on itself, taking an atom to be all the points that lie nearest to it. With touching spheres as the atoms, it would be −0.039 meV per magnetic atom, in place of −0.037.", "In its projected form, r²SCAN sees the spin density only along the direction that is being tested, so a tilt of the spins away from that direction has no exchange field. Symmetry lets the spins cant when they lie along some of these directions. The projected form leaves out the energy of that canting, which can exceed the whole anisotropy, and reverse its sign. Second variation in the multicollinear form, which includes canting but can also give an ion a false anisotropy, above all one of spin ½, would make the whole energy along b less that along c −0.086 meV per magnetic atom, in place of −0.086.", "The finest k-mesh has 144 points, with a smearing of 0.05 eV. The directions are compared by their free energies at that smearing. The PAW data and the cutoff, of 429 eV, are the defaults of the DFT code."]}, "run_times": {"this_property": ["r²SCAN single point (20 atoms, 18 k-points, spin-polarised): 9 s on 8 vCPUs (Intel Xeon).", "NumPy and SciPy, dipolar sum over the spin density: 10 s on 8 vCPUs (Intel Xeon).", "r²SCAN single point with force-theorem magnetic anisotropy, continued from the converged state, 3 runs (20 atoms, 18 k-points, spin-polarised): from 32 s to 2.0 min (144-point k-mesh for the non-self-consistent bands) on 8 vCPUs (Intel Xeon), summing to 4.0 min.", "Together these used 34 vCPU-minutes."]}}